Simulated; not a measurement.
{"formula": "BiCrBr6", "space_group": "C2", "property": "band gap", "method": {"name": "HSE06, without phonons or spin–orbit coupling, but for the values that name the coupling", "program": "dft", "known_error": "In our tests on 44 magnetic insulators of 3d metals, HSE06 missed the measured gap, mostly an edge of absorption, by 0.7 eV on average, and was usually too wide."}, "notes": ["The least direct gap is taken within one spin.", "HSE06's band edges were sought on its k-mesh, at points where the ground state's bands lie at or near their edges, and where its own levels pointed to a narrower gap. So a place that symmetry doesn't fix is usually taken from those bands, and is only rough.", "Excitations within a partly filled d shell can absorb light far below this gap.", "That is with the moments along c, and is only an estimate, since a magnet's band edges may be other states in the two methods.", "Coordinates of k are in the reciprocal axes of the conventional cell.", "The remaining notes are on the crystal's structure and ground state.", "r²SCAN+U+rVV10 can choose the wrong magnetic order, or give one to a crystal that really has none."], "caution": "The crystal's structure or ground state is in some doubt; see the notes after the results.", "values": {"band_gap_eV": 2.5, "gap_type": "indirect", "valence_top_at": "near k = (0.13, 0.04, 0.32)", "conduction_bottom_at": "zone-boundary point k = (0, 1, 0.5)", "least_direct_gap_eV": 2.69, "least_direct_gap_at": "near k = (0.06, 0.5, 0.39)", "band_gap_with_spin_orbit_eV": 2.45, "sizes_of_the_largest_moments_within_atomic_spheres_μB": {"Cr": 2.92}}, "structure": {"cell": {"a": 6.803, "b": 11.823, "c": 6.595, "beta": 109.9}, "sites": [["Bi", "2a", 0, 0, 0], ["Cr", "2a", 0, 0.3323, 0], ["Br", "4c", 0.2222, 0.3289, 0.7623], ["Br", "4c", 0.2317, 0.1852, 0.2481], ["Br", "4c", 0.2248, 0.4828, 0.245]], "relaxed_in": "r²SCAN+U+rVV10 (U = 1 eV on Cr)", "starting_structure": "a calculated one from the Open Quantum Materials Database"}, "ground_state": {"method": "r²SCAN+U+rVV10", "program": "dft", "energy_above_hull_meV_per_atom": 20, "band_gap_eV": 1.71, "band_gap_with_spin_orbit_eV": 1.66, "magnetic_order": "ferromagnetic", "kind_of_order_is_decided_in_this_method": false}, "notes_on_the_results": {"notes": ["Both edges belong to the majority spin.", "The gap with spin–orbit coupling is HSE06's, less the 0.05 eV that the coupling takes from the gap in r²SCAN+U+rVV10 on this structure.", "The remaining notes are on the crystal's structure and ground state.", "The magnetic order is undecided, since the lowest states are too close to rank with confidence.", "The gap depends on the order: in r²SCAN+U+rVV10 and on the same k-points, another state, with opposed spins and no net moment, has a gap that is 0.23 eV wider."]}, "run_times": {"this_property": ["HSE06 single point with band energies (8 atoms, 30 k-points, bands at 7 k-points, spin-polarised): 35 s on 16 vCPUs (Intel Xeon)."]}}